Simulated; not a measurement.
{"formula": "BaLa2ScO5", "space_group": "Immm", "property": "magnetic ground state among collinear orders", "method": {"name": "r²SCAN", "program": "dft", "known_error": "On oxides and halides that come out as metals without a U in our tests, it told rightly whether a magnet has a net moment or is an antiferromagnet in 25 of 44, and gave moments to 32 of 38 that have no magnetic order. Its competing phases and elements may have used any of our builds. Put on one zero, their energies agreed within 0.13 meV per atom in nine of ten, but about one magnetic run in fifty ended in another state."}, "notes": ["The moments are spins alone, and a site's is that within a sphere whose radius is about 0.4 of its atom's shortest bond.", "The polarisation is averaged over about 0.1 eV.", "Without a U, r²SCAN can turn an insulating oxide or halide with moments into a metal.", "r²SCAN can give a metal moments that are too large, or that the real one lacks, and can choose the wrong order."], "caution": "Some of these results are doubtful; see the notes after them.", "values": {"magnetic_order": "ferromagnetic", "kind_of_order_is_decided_in_this_method": false, "net_moment_μB_per_formula_unit": 0.84, "magnetisation_T": 0.067, "site_moments_μB": {"Ba": 0.08, "La": 0.05}, "spin_polarisation_at_fermi_level_percent": 27, "list_of_orders": [{"order": "parallel spins", "energy_meV_per_magnetic_atom": 0}, {"order": "no moments", "energy_meV_per_magnetic_atom": 18.5}]}, "structure": {"cell": {"a": 4.046, "b": 6.094, "c": 11.81}, "sites": [["Ba", "2a", 0, 0, 0], ["La", "4j", 0.5, 0, 0.2842], ["Sc", "2c", 0.5, 0.5, 0], ["O", "2d", 0.5, 0, 0.5], ["O", "8l", 0, 0.2325, 0.3634]], "relaxed_in": "r²SCAN", "starting_structure": "a calculated one from the Alexandria database"}, "ground_state": {"method": "r²SCAN", "program": "dft", "energy_above_hull_meV_per_atom": 58}, "notes_on_the_results": {"notes": ["By their coarse meshes of k-points, the list's energies can be several meV off.", "The magnetic order is undecided, since no order with opposed spins was tried. The values are for parallel spins. The pairs that O bridges at over 140° are La–O–La at 5.10 Å (180°).", "This is the lowest state found from two collinear starts. The list's distances and energies, per La, are from rougher runs with fewer k-points, on the structure relaxed from parallel spins. With the two compared states relaxed and with the full k-points, the best other state lies 16.2 meV per La higher. Most of the moment lies outside the spheres of the atoms that count as magnetic, so these energies aren't couplings between those atoms' spins.", "It isn't a half-metal: the minority spin has a gap of 3.51 eV, but the Fermi level lies 0.25 eV above it."]}}